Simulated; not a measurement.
{"formula": "CaLa2ZrO6", "space_group": "R3", "property": "refractive index and optical absorption", "method": {"name": "r²SCAN by independent particles, moved to HSE06's gap, without excitons, local fields, phonons or spin–orbit coupling", "program": "dft", "known_error": "In our tests on 54 crystals with direct gaps over 1.2 eV, it missed the refractive index measured below the gap by 3% on average, while Abbe numbers were about a quarter too high, and absorption near the edge was often only half the measured."}, "notes": ["r²SCAN misplaces the f levels of La, so the transitions from or to them are unreliable.", "Coordinates of k are in the reciprocal axes of the conventional cell.", "The remaining notes are on the crystal's structure and ground state.", "The gap in r²SCAN is typically 20 to 30% too narrow, by our tests."], "values": {"refractive_index_at_long_wavelengths": 1.98, "electronic_permittivity": 3.93, "refractive_index_at_589_nm": 2.02, "refractive_index_at_589_nm_by_polarisation": {"across c": 2.03, "along c": 1.98}, "birefringence_at_long_wavelengths": 0.048, "birefringence_at_589_nm": 0.051, "abbe_number": 40, "onset_of_direct_absorption_at_1_per_μm_eV": 6.14, "onset_above_band_gap_eV": 0.17, "onset_of_direct_absorption_at_10_per_μm_eV": 6.34, "direct_absorption_at_589_nm_per_μm": 0, "efficiency_of_an_ideal_solar_cell_0.5_μm_thick_by_direct_absorption_percent": 0.0}, "structure": {"cell": {"a": 5.931, "c": 14.764}, "sites": [["Ca", "3a", 0, 0, 0], ["La", "3a", 0, 0, 0.2303], ["La", "3a", 0, 0, 0.7289], ["Zr", "3a", 0, 0, 0.5032], ["O", "9b", 0.0011, 0.3946, 0.7703], ["O", "9b", 0.0302, 0.7411, 0.5982]], "relaxed_in": "r²SCAN", "starting_structure": "a calculated one from the Alexandria database"}, "ground_state": {"method": "r²SCAN", "program": "dft", "energy_above_hull_meV_per_atom": 23, "magnetic_order": "none"}, "notes_on_the_results": {"notes": ["Every transition is moved up by 1.14 eV, which makes the least direct gap 6.13 eV, as in HSE06. The band gap in HSE06 is 5.97 eV, and without phonons nothing is absorbed between the two.", "The transition across r²SCAN's least direct gap, at a point near k = (0.45, 0.04, 0.08), is weak: its Kane energy 2|p|²/m is 0.06 eV, as a mean over polarisations (0.07 across c and 0.04 along c). The first transition at that point whose mean Kane energy is 1 eV or more lies 1.53 eV higher.", "The polarisations' onsets lie close together: their spread, from where one reaches 1 per μm to where all do, is 0.02 eV.", "Up to 13 eV, the mean ε₂, smoothed by 0.1 eV, has peaks of 6.5 at 7.2 eV, 5.5 at 8.9 eV and 5.8 at 9.8 eV.", "The onsets share the error of HSE06's gap. In our tests on crystals other than halides to which it gave 4 to 6 eV, HSE06 missed 14 measured band gaps by 0.4 eV on average, nearly always too narrow, and 28 edges of absorption by as much, either way."]}, "run_times": {"this_property": ["HSE06 single point with band energies (10 atoms, 50 k-points, bands at 5 k-points): 15 s on 16 vCPUs (Intel Xeon).", "r²SCAN single point with independent-particle optics (10 atoms, 5×5×5 k-mesh, 106 bands, k·p interpolation between the k-points): 45 s on 4 vCPUs (Intel Xeon).", "r²SCAN single point with independent-particle optics (10 atoms, 5×5×5 k-mesh, 1 k-point for the optics, 55 empty bands): 20 s on 4 vCPUs (Intel Xeon).", "Together these used 8.3 vCPU-minutes."]}}